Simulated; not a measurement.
{"formula": "Li3CaMnN3", "space_group": "R-3", "property": "magnetic ground state among collinear orders", "method": {"name": "r²SCAN", "program": "dft", "known_error": "On insulators without a U in our tests, it told rightly whether a magnet has a net moment or is an antiferromagnet in 124 of 135, missed measured ordered moments by 0.4 μB on average, and gave an order to 9 of 22 that really have none. Its competing phases and elements may have used one too. Put on one zero, their energies agreed within 0.13 meV per atom in nine of ten, but about one magnetic run in fifty ended in another state."}, "notes": ["The moments are spins alone, and a site's is that within a sphere whose radius is about 0.4 of its atom's shortest bond."], "caution": "Some of these results are doubtful; see the notes after them.", "values": {"magnetic_order": "antiferromagnetic", "kind_of_order_is_decided_in_this_method": true, "net_moment_μB_per_formula_unit": 0.0, "site_moments_μB": {"Mn": [1.62, -1.62]}, "list_of_orders": [{"order": "the ground state's order (spins opposed in all of the Mn–Mn pairs at 2.40 Å and all at 4.98 Å)", "energy_meV_per_magnetic_atom": -86}, {"order": "spins opposed in all of the Mn–Mn pairs at 2.40 Å and none at 4.98 Å", "energy_meV_per_magnetic_atom": -86}, {"order": "spins opposed in all of the Mn–Mn pairs at 2.40 Å and 2/3 at 4.98 Å", "energy_meV_per_magnetic_atom": -82}, {"order": "spins opposed in all of the Mn–Mn pairs at 2.40 Å and 1/3 at 4.98 Å", "energy_meV_per_magnetic_atom": -82}, {"order": "parallel spins", "energy_meV_per_magnetic_atom": 0}]}, "structure": {"cell": {"a": 5.698, "c": 18.412}, "sites": [["Li", "18f", 0.0237, 0.3927, 0.3708], ["Ca", "6c", 0, 0, 0.1625], ["Mn", "6c", 0, 0, 0.4363], ["N", "18f", 0.0058, 0.3017, 0.5868]], "relaxed_in": "r²SCAN", "starting_structure": "a calculated one from the Materials Project"}, "ground_state": {"method": "r²SCAN", "program": "dft", "energy_above_hull_meV_per_atom": 0}, "notes_on_the_results": {"notes": ["By their coarse meshes of k-points, the list's energies can be several meV off.", "Spins are opposed in all of the Mn–Mn pairs at 2.35 Å. The spins form alternating (001) layers, 2.4 to 3.8 Å apart.", "This is the lowest state found from nine collinear starts. The list's distances and energies, per Mn, are from rougher runs with fewer k-points, on the structure relaxed from parallel spins. With the two compared states relaxed and with the full k-points, this state lies 93 meV per Mn below parallel spins. The list leaves out further states, from −4.2 up.", "Without a U, the gap in r²SCAN of a compound with moments on an open d shell can be several times too narrow."]}}